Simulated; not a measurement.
{"reaction": "GeCl3(OtBu) → GeCl3 + OtBu", "what": "Loss of OtBu from (tert-butoxy)trichlorogermane as a radical, in the gas", "ligands": {"OtBu": "tert-butoxo"}, "about": "Each species is calculated as one uncharged molecule in vacuum, in its lowest form found, whatever its form in a real solid, liquid or vapour. Molecules are chosen to fill series, and some have never been made.", "series": ["Loss of OtBu from MCl3(OtBu) as a radical, in the gas", "Loss of X from GeCl3X as a radical, in the gas", "Loss of OtBu from Ge(OtBu)Z3 as a radical, in the gas"], "method": {"program": "The DFT code, in Gaussian basis sets, with all electrons and scalar relativity (X2C).", "structures": "Shapes, conformers and spins were searched with the learned potential OrbMol-v2. The lowest few of each spin were then relaxed in PBE0-D3(BJ), which also gave the harmonic vibrations. That used x2c-TZVPPall on C and H, and the energies' basis on other atoms.", "energies": "Single points on those structures, each with a search for lower electronic states, in x2c-TZVPPall (quadruple zeta from K on) with added diffuse functions, and with no counterpoise correction. Open shells are unrestricted, and so is a singlet where that lowers it. Each species has the spin that is lowest in ωB97M-V, which is the main method. ωB97M(2) is a double hybrid.", "CCSD(T)": "On restricted Hartree–Fock orbitals, in x2c-TZVPPall, plus MP2's change on going to x2c-QZVPPall with added diffuse functions. Hf to Hg instead have cc-pwCVTZ-PP and cc-pwCVQZ-PP, with core potentials. The valence is correlated, with any shells just under it, and the rest is frozen. It isn't extrapolated to a complete basis.", "thermal_terms": "An ideal gas at 1 bar, of rigid rotors with PBE0-D3(BJ)'s unscaled harmonic vibrations. The entropy of modes under about 100 cm⁻¹ is damped by Grimme's formula. Only one conformer counts, so entropies and free energies of floppy molecules are rough. All the methods share these terms, and the spin–orbit shift.", "charges_and_bond_orders": "Intrinsic charges and spin populations come from the DFT code's own form of intrinsic atomic orbitals, and bond orders are Wiberg–Mayer indices in similar orbitals.", "spin_orbit_coupling": "Only degenerate radicals' first-order lowering is counted, from their PBE0 orbitals, or for a free atom from the DFT code's built-in PBE atom."}, "check_against_measurements": "This reaction counts as unchecked, as the check had too few cases like it. On 36 measured main-group bond enthalpies (nearly all to H, halogens or alkyls, and none of them to Ga or In), ωB97M-V is off by a mean of 10 kJ/mol (3.1%), and passes the marks that were set beforehand.", "check_of_the_search": "Of 139 random reactions that were searched again, with 2.5 times the effort and other random starts, 0 of 263 species and 2 of 32 saddles came out over 4 kJ/mol lower. The largest fall in a barrier was 41 kJ/mol (13%). The reaction enthalpies moved by a mean of 0.1 kJ/mol (0.04%). That leaves out 1 whose repeat hadn't ended.", "products_less_reactants": {"enthalpy_at_298_K_kJ_per_mol": {"ωB97M-V": 356.4, "PBE0-D3(BJ)": 339.2, "r²SCAN-D4": 332.0, "ωB97M(2)": 373.4, "CCSD(T)": 376.9}, "agreement": "The 5 values agree on its sign. They span 45 kJ/mol, or 13% of ωB97M-V's.", "its_parts_kJ_per_mol": {"ωB97M-V electronic energy": 367.2, "spin–orbit shift": -0.8, "PBE0-D3(BJ) zero-point energy": -11.8, "heating to 298 K": 1.7}, "PBE0-D3(BJ)_entropy_at_298_K_J_per_mol_K": 189, "ωB97M-V_Gibbs_energy_at_1_bar_kJ_per_mol": {"298 K": 300, "500 K": 260, "700 K": 220}, "D3(BJ)_dispersion's_part_of_PBE0's_value_kJ_per_mol": 17.8}, "the_broken_bond_in_PBE0-D3(BJ)": {"ligand": "OtBu", "distances_Å": {"Ge–O": 1.729}, "bond_order": 0.84, "relaxed_force_constant_N_per_m": 431, "ligand's_intrinsic_charge_e": -0.34, "ligand's_Bader_charge_e": -0.56, "electronic_energy_to_part_the_unrelaxed_fragments_kJ_per_mol": 359, "their_relaxation_afterwards_kJ_per_mol": {"the rest": -2, "the ligand": -8}}, "ceilings_on_the_rate": {"method": "A rough ceiling, as no path was searched: the equilibrium constant, times the rate at which the two products would rejoin if every collision of hard spheres 5 Å across did so, and at most kT/h. A barrier to rejoining, a change of spin or the need to line up makes the real rate lower, perhaps by powers of ten. It's the forward rate alone, in the high-pressure limit, so a small molecule at a reactor's pressure can be far slower, and a surface far faster. The rates aren't checked against measurements, and an error of 10 kJ/mol changes one 8-fold at 300 °C. The methods share their entropies, whose error can be tenfold too, and isn't in the spread.", "200 °C": {"log10_of_the_rate_per_s": {"ωB97M-V": -19.6, "PBE0-D3(BJ)": -17.7, "r²SCAN-D4": -16.9, "ωB97M(2)": -21.4, "CCSD(T)": -21.8}, "spread_across_methods_in_powers_of_ten": 5.0, "in_ωB97M-V": {"set_by": "the products' parting", "ΔH_kJ_per_mol": 355, "log10_of_the_prefactor_of_exp(−ΔH/RT)_per_s": 19.6}}, "300 °C": {"log10_of_the_rate_per_s": {"ωB97M-V": -12.7, "PBE0-D3(BJ)": -11.1, "r²SCAN-D4": -10.5, "ωB97M(2)": -14.2, "CCSD(T)": -14.6}, "spread_across_methods_in_powers_of_ten": 4.1, "in_ωB97M-V": {"set_by": "the products' parting", "ΔH_kJ_per_mol": 354, "log10_of_the_prefactor_of_exp(−ΔH/RT)_per_s": 19.6}}, "400 °C": {"log10_of_the_rate_per_s": {"ωB97M-V": -7.9, "PBE0-D3(BJ)": -6.5, "r²SCAN-D4": -6.0, "ωB97M(2)": -9.2, "CCSD(T)": -9.5}, "spread_across_methods_in_powers_of_ten": 3.5, "in_ωB97M-V": {"set_by": "the products' parting", "ΔH_kJ_per_mol": 353, "log10_of_the_prefactor_of_exp(−ΔH/RT)_per_s": 19.5}}}, "species": [{"species": "GeCl3(OtBu)", "name": "(tert-butoxy)trichlorogermane", "formula": "C4H9Cl3GeO", "spin": "singlet", "starts_relaxed": {"by the learned potential": 24, "by DFT, until clearly higher": 3}, "in_PBE0-D3(BJ)": {"bonds_to_the_centre": [{"ligand": "Cl", "count": 1, "distances_Å": {"Ge–Cl": 2.113}, "bond_order": 0.91, "relaxed_force_constant_N_per_m": 276, "ligand's_intrinsic_charge_e": -0.27}, {"ligand": "Cl", "count": 2, "distances_Å": {"Ge–Cl": 2.126}, "bond_order": 0.87, "relaxed_force_constant_N_per_m": 258, "ligand's_intrinsic_charge_e": -0.29}, {"ligand": "OtBu", "count": 1, "distances_Å": {"Ge–O": 1.729}, "bond_order": 0.84, "relaxed_force_constant_N_per_m": 431, "ligand's_intrinsic_charge_e": -0.34}], "angles_degrees": {"Cl–Ge–Cl": [107, 108, 109], "Cl–Ge–O": [105, 112, 114]}, "centre's_charge_e": {"intrinsic": 1.19, "Bader": 2.13}, "dipole_moment_D": 2.62, "highest_filled_level_eV": -8.64, "orbital_gap_eV": 6.88, "zero_point_energy_kJ_per_mol": 342.8, "entropy_at_298_K_J_per_mol_K": 470, "strongest_harmonic_infrared_bands_[cm⁻¹,km/mol]": [[438, 89], [453, 85], [986, 230], [1207, 135], [3145, 66]], "atoms_Å": "Ge 0.000 0.000 0.000; Cl 1.943 -0.384 0.736; Cl -0.110 2.043 -0.579; Cl -0.326 -1.179 -1.744; C -3.148 0.386 0.292; C -2.493 -0.561 1.281; C -2.943 -0.250 2.697; C -2.778 -2.010 0.929; O -1.058 -0.372 1.316; H -2.823 0.183 -0.732; H -4.231 0.258 0.320; H -2.919 1.424 0.534; H -2.442 -0.909 3.406; H -4.021 -0.392 2.790; H -2.703 0.782 2.954; H -2.260 -2.674 1.622; H -2.450 -2.241 -0.085; H -3.850 -2.210 0.994"}}, {"species": "GeCl3", "name": "germanium trichloride", "formula": "Cl3Ge", "spin": "doublet", "⟨S²⟩_in_ωB97M-V": 0.754, "starts_relaxed": {"by the learned potential": 16, "by DFT, until clearly higher": 3}, "in_PBE0-D3(BJ)": {"bonds_to_the_centre": [{"ligand": "Cl", "count": 3, "distances_Å": {"Ge–Cl": 2.149}, "bond_order": 0.96, "relaxed_force_constant_N_per_m": 230, "ligand's_intrinsic_charge_e": -0.26}], "angles_degrees": {"Cl–Ge–Cl": [109]}, "centre's_charge_e": {"intrinsic": 0.78, "Bader": 1.49}, "centre's_intrinsic_spin_population": 0.59, "dipole_moment_D": 1.15, "highest_filled_level_eV": -7.64, "orbital_gap_eV": 2.95, "zero_point_energy_kJ_per_mol": 9.8, "entropy_at_298_K_J_per_mol_K": 336, "strongest_harmonic_infrared_bands_[cm⁻¹,km/mol]": [[128, 3], [162, 4], [379, 9], [418, 183]], "atoms_Å": "Ge 0.000 0.000 0.000; Cl 1.586 -1.138 -0.899; Cl 0.638 2.044 0.179; Cl -0.378 -0.783 1.965"}}, {"species": "OtBu", "name": "tert-butoxyl radical", "formula": "C4H9O", "smiles": "CC(C)(C)[O]", "spin": "doublet", "⟨S²⟩_in_ωB97M-V": 0.754}], "run_times": ["search over shapes, conformers and spins, with the learned potential OrbMol-v2, 3 runs (4 to 18 atoms): 15 to 101 s each on 4 vCPUs (AMD EPYC, Intel Xeon).", "PBE0-D3(BJ) relaxations and vibrations, in the DFT code (18 atoms): 335 s on 8 vCPUs (AMD EPYC).", "single points in four functionals, with PBE0's charges and bond orders, in the DFT code (18 atoms): 158 s on 8 vCPUs (AMD EPYC).", "PBE0-D3(BJ) relaxations and vibrations, in the DFT code, 2 runs (4 to 14 atoms): 50 to 241 s each on 4 vCPUs (AMD EPYC).", "single points in four functionals, with PBE0's charges and bond orders, in the DFT code, 2 runs (4 to 14 atoms): 41 to 85 s each on 4 vCPUs (AMD EPYC).", "CCSD(T) in a triple-zeta basis, and MP2 in a quadruple-zeta one, in the DFT code (18 atoms): 385 s on 32 vCPUs (AMD EPYC).", "CCSD(T) in a triple-zeta basis, and MP2 in a quadruple-zeta one, in the DFT code (4 atoms): 48 s on 8 vCPUs (AMD EPYC).", "CCSD(T) in a triple-zeta basis, and MP2 in a quadruple-zeta one, in the DFT code (14 atoms): 158 s on 16 vCPUs (AMD EPYC).", "PBE0-D3(BJ) single points of the two unrelaxed fragments, in the DFT code (14 atoms): 12 s on 4 vCPUs (AMD EPYC)."]}